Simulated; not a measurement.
{"formula": "TiSi2", "space_group": "Fddd", "property": "relaxed structure and ground state", "method": {"name": "optB86b-vdW", "program": "VASP 6.6.1", "in_general": "The crystal is relaxed with density functional theory in VASP, a plane-wave PAW code, using optB86b-vdW, a nonlocal van der Waals functional, with spin. DFT starts from a learned potential's guess (PET-MAD or PET-OMat) where that lies near the starting structure, and from the starting structure too where the guess goes far. A few collinear magnetic orders are tried wherever a moment survives, and the relaxation keeps the starting symmetry unless such an order lowers it. All this is at 0 K, for perfectly ordered crystals, without zero-point energy, spin–orbit coupling or a Hubbard U. VASP gives the energies, forces and stresses, and our own optimiser moves the atoms and the cell, with the stress corrected for the finite cutoff."}, "values": {"volume_Å3_per_atom": 14.09, "density_g_per_cm3": 4.09, "formation_energy_eV_per_atom": -0.559, "band_gap_eV": 0.0, "magnetic_order": "none"}, "structure": {"origin_choice": 2, "cell": {"a": 4.799, "b": 8.247, "c": 8.545}, "sites": [["Ti", "8a", 0.125, 0.125, 0.125], ["Si", "16f", 0.125, 0.4613, 0.125]], "relaxed_in": "optB86b-vdW", "starting_structure": "a measured one from the Crystallography Open Database", "before_relaxation": {"space_group": "Fddd", "origin_choice": 2, "cell": {"a": 4.8, "b": 8.268, "c": 8.552}, "sites": [["Ti", "8a", 0.125, 0.125, 0.125], ["Si", "16f", 0.125, 0.4617, 0.125]]}}, "measured": ["Measured at an unlisted temperature: a = 4.800 Å, b = 8.268 Å and c = 8.552 Å (Materials Research Society Symposia Proceedings 646 N4.3.1, 2001; COD 1532210). The relaxed volume is 0.4% smaller. In the measured cell, the relaxed fractional coordinates put every atom within 0.01 Å of its measured place."], "notes_on_the_results": {"notes": ["Relaxed TiSi₂: space group Fddd, 6 atoms in the primitive cell, 14.09 Å³ per atom, 4.09 g/cm³", "Neighbours: Ti has 10 Si (4 at 2.55, 4 at 2.75 and 2 at 2.77 Å) and 4 Ti at 3.20 Å. Si has 5 Si (2 at 2.53, 1 at 2.70 and 2 at 2.79 Å) and 5 Ti (2 at 2.55, 2 at 2.75 and 1 at 2.77 Å).", "Formation energy: −0.559 eV per atom, from ω-Ti (space group P6/mmm; optB86b-vdW puts this form 11 meV per atom lower than hcp Ti) and Si (space group Fd-3m).", "Magnetism: no moments. No lower state came from starting with parallel spins.", "Band gap (optB86b-vdW): none, so it is a metal. The density of states at the Fermi level, averaged over about 0.1 eV, is 0.39 per eV per atom."]}, "run_times": {"this_calculation": ["VASP, optB86b-vdW single point, 4 runs (6 atoms): from 30 s (63 k-points, spin-polarised, light settings) to 58 s (288 k-points, spin-polarised, light settings) on 16 vCPUs, summing to 3.1 min.", "The learned potential PET-OMat, finite-difference Hessian to precondition DFT's relaxation, 2 runs (6 atoms): 9 to 10 s each on 4 vCPUs.", "VASP, optB86b-vdW relaxation, 2 runs (6 atoms): 1.9 min (240 k-points, 4 steps) and 4.0 min (576 k-points, 3 steps) on 16 vCPUs (AMD EPYC).", "VASP, optB86b-vdW single point with band energies (6 atoms, 8×8×8 k-mesh, bands at 223 k-points): 1.9 min on 16 vCPUs (AMD EPYC).", "Together these used 2.9 vCPU-hours."]}}